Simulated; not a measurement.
{"formula": "Ga2S3", "space_group": "Cc", "property": "relaxed structure and ground state", "method": {"name": "r²SCAN+rVV10", "program": "dft", "in_general": "The crystal is relaxed with density functional theory in a plane-wave PAW code, using r²SCAN+rVV10, with spin. That is r²SCAN, a meta-GGA functional, with the nonlocal rVV10 term for dispersion forces. DFT starts from a learned potential's guess (PET-MAD or PET-OMat) where that lies near the starting structure, and from the starting structure too where the guess goes far. A few collinear magnetic orders are tried wherever a moment survives, and the relaxation keeps the starting symmetry unless such an order lowers it. All this is at 0 K, for perfectly ordered crystals, without zero-point energy, spin–orbit coupling or a Hubbard U."}, "values": {"volume_Å3_per_atom": 21.43, "density_g_per_cm3": 3.65, "formation_energy_eV_per_atom": -0.816, "cohesive_energy_eV_per_atom": 3.87, "band_gap_eV": 2.34, "least_direct_gap_eV": 2.34, "magnetic_order": "none"}, "structure": {"cell": {"a": 11.124, "b": 6.401, "c": 7.024, "beta": 121.02}, "sites": [["Ga", "4a", 0, 0.0678, 0], ["Ga", "4a", 0.1588, 0.4025, 0.4913], ["S", "4a", 0.0269, 0.4158, 0.108], ["S", "4a", 0.205, 0.0862, 0.634], ["S", "4a", 0.3626, 0.4074, 0.1158]], "relaxed_in": "r²SCAN+rVV10", "starting_structure": "a measured one from the Crystallography Open Database", "before_relaxation": {"space_group": "Cc", "cell": {"a": 11.107, "b": 6.395, "c": 7.021, "beta": 121.17}, "sites": [["Ga", "4a", 0, 0.0679, 0], ["Ga", "4a", 0.1581, 0.4023, 0.4905], ["S", "4a", 0.0262, 0.416, 0.1072], ["S", "4a", 0.2053, 0.0861, 0.6318], ["S", "4a", 0.3625, 0.4075, 0.1157]]}}, "measured": ["Measured at 294 K: a = 11.107 Å, b = 6.395 Å, c = 7.021 Å and β = 121.17° (Zeitschrift für Kristallographie - New Crystal Structures 216, 327, 2001; COD 8101056). The relaxed volume is 0.5% larger. In the measured cell, the relaxed fractional coordinates put every atom within 0.02 Å of its measured place."], "notes_on_the_results": {"notes": ["Relaxed Ga₂S₃: space group Cc, 10 atoms in the primitive cell, 21.43 Å³ per atom, 3.65 g/cm³", "Neighbours: Ga1 has 4 S (1 at 2.20, 1 at 2.31 and 2 at 2.32 Å) [GaS₄ tetrahedron, angles 102 to 116°]. Ga2 has 4 S (1 at 2.20, 2 at 2.31 and 1 at 2.33 Å) [GaS₄ tetrahedron, angles 105 to 115°]. S1 has 3 Ga (1 at 2.31, 1 at 2.32 and 1 at 2.33 Å). S2 has 2 Ga at 2.20 Å (106° apart). S3 has 3 Ga (2 at 2.31 and 1 at 2.32 Å). The shortest Ga–Ga distance is 3.51 Å.", "Formation energy: −0.816 eV per atom, from α-Ga (space group Cmce) and orthorhombic S₈ (space group Fddd).", "Magnetism: no moments survive from a start with parallel spins.", "Band gap (r²SCAN+rVV10): 2.34 eV, direct, at Γ."]}, "run_times": {"this_calculation": ["r²SCAN+rVV10 single point (10 atoms, 48 k-points, spin-polarised): 31 s on 4 vCPUs (Intel Xeon).", "r²SCAN+rVV10 single point (10 atoms, 200 k-points): 12 s on 16 vCPUs (AMD EPYC).", "r²SCAN+rVV10 relaxation (10 atoms, 48 k-points, 5 steps): 10 s on 16 vCPUs (AMD EPYC).", "r²SCAN+rVV10 single point with band energies (10 atoms, 48 k-points, bands at 108 k-points): 8 s on 16 vCPUs (AMD EPYC).", "r²SCAN+rVV10 single point with band energies (10 atoms, 48 k-points, bands at 5 k-points): 15 s on 4 vCPUs (Intel Xeon).", "Together these used 11 vCPU-minutes."]}}